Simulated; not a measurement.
{"formula": "UNpIr6", "space_group": "P4/mmm", "property": "relaxed structure and formation energy", "method": {"name": "r²SCAN", "program": "dft", "known_error": "On compounds of Pa to Cm in our tests, with or without rVV10, it missed over 50 measured formation enthalpies by 0.07 to 0.08 eV per atom and 147 volumes by 2.2% on average."}, "notes": ["A learned potential took the relaxation's first steps, and DFT finished it. No distortion of lower symmetry was looked for, except any that an order of spins or orbitals brings, so the crystal may be unstable against one.", "The values with spin–orbit coupling rest on a further run, with no atom moved and the spins started along c. All the others leave it out. With Pa to Cm we haven't tested the coupling's effect on the formation energy against measurement, and it can differ much between functionals and between programs.", "The hull is built from a list of measured and predicted phases of these elements, in the same method. Most of those were relaxed by a learned potential and then loosely by DFT, which in a few left the potential's cell as it was.", "In our tests the cohesive energies of 22 transition metals missed by 0.4 eV per atom on average, and a compound carries its elements' errors in proportion.", "In our tests the cohesive energies of Th to Cm missed by up to 1 eV per atom.", "The states at the Fermi level are averaged over about 0.1 eV.", "A label such as Ir1 counts that element's sites, in the structure's order.", "Our list of phases has no other structure of this formula, so none was compared.", "A partly filled 5f shell has several states in r²SCAN, and a calculation can end in one that is up to 0.1 eV per atom above the lowest, with another gap and another ranking of the magnetic orders. In our tests, r²SCAN's volumes for metals with moments on uranium, plutonium or americium ran from 6% too small to 15% too large.", "The moments on neptunium are the spins alone, without the orbital moment, which opposes the spin and is usually as large or larger. The real moments on neptunium, and their order, may be quite different, and in many such metals they vanish.", "Uranium and neptunium have no stable isotopes, so this crystal is radioactive.", "DFT can miss strong correlation in the 5f bands of uranium and neptunium, so the real states at the Fermi level may be quite different.", "r²SCAN can give a metal moments that are too large, or that the real one lacks, and can choose the wrong order."], "structure": {"cell": {"a": 4.036, "c": 8.096}, "sites": [["U", "1a", 0, 0, 0], ["Np", "1b", 0, 0, 0.5], ["Ir", "1c", 0.5, 0.5, 0], ["Ir", "1d", 0.5, 0.5, 0.5], ["Ir", "4i", 0, 0.5, 0.2412]], "relaxed_in": "r²SCAN", "before_relaxation": {"source": "a calculated one from the Alexandria database", "space_group": "P4/mmm", "cell": {"a": 4.046, "c": 8.112}, "sites": [["U", "1a", 0, 0, 0], ["Np", "1b", 0, 0, 0.5], ["Ir", "1c", 0.5, 0.5, 0], ["Ir", "1d", 0.5, 0.5, 0.5], ["Ir", "4i", 0, 0.5, 0.2467]]}}, "values": {"formation_energy_eV_per_atom": -0.618, "energy_above_hull_meV_per_atom": 0, "cohesive_energy_eV_per_atom": 7.19, "band_gap_eV": 0.0, "states_at_fermi_level_per_eV_per_atom": 0.57, "unenhanced_sommerfeld_coefficient_mJ_per_K2_per_mol_of_atoms": 1.35, "density_g_per_cm3": 20.51, "volume_Å3_per_atom": 16.48, "magnetic_order": "antiferromagnetic", "kind_of_order_is_decided_in_this_method": true, "net_moment_μB_per_formula_unit": 0.0, "formation_energy_with_spin_orbit_eV_per_atom": -0.667, "band_gap_with_spin_orbit_eV": 0.0, "states_at_fermi_level_with_spin_orbit_per_eV_per_atom": 0.61, "dimensions_of_bonding": 3, "is_polar": false, "nearest_neighbours_Å": {"Ir–Ir": 2.81, "U–Ir": 2.81, "Np–Ir": 2.85}, "neighbours": {"U": "12 Ir (8 at 2.81 and 4 at 2.85 Å) [cuboctahedron]", "Np": "12 Ir (4 at 2.85 and 8 at 2.91 Å) [cuboctahedron]", "Ir1": "8 Ir at 2.81 Å and 4 U at 2.85 Å [cuboctahedron]", "Ir2": "4 Np at 2.85 Å and 8 Ir at 2.91 Å [cuboctahedron]", "Ir3": "2 U at 2.81 Å, 8 Ir (2 at 2.81, 4 at 2.85 and 2 at 2.91 Å) and 2 Np at 2.91 Å [cuboctahedron]"}, "lowest_mixture_of_other_formulas": [{"formula": "NpIr3", "space_group": "R-3m", "share_of_atoms": 0.5, "formation_energy_eV_per_atom": -0.55, "structure_is_by_analogy": true}, {"formula": "UIr3", "space_group": "Pm-3m", "share_of_atoms": 0.5, "formation_energy_eV_per_atom": -0.669}], "energy_above_that_mixture_meV_per_atom": -8}, "notes_on_the_results": {"notes": ["The formation energy is relative to α-U, α-Np and fcc Ir.", "The relaxed crystal is itself among the listed phases, one from Alexandria."]}, "run_times": {"relaxation_and_ground_state": ["The learned potential PET-OMat, first guess at the structure, which DFT may not use (8 atoms): 7 s on 4 vCPUs (AMD EPYC).", "r²SCAN single point, 11 runs: from 10 s (8 atoms, 216 k-points, light settings) to 72 s (8 atoms, 720 k-points, spin-polarised) on 4 vCPUs (AMD EPYC), summing to 6.3 min.", "r²SCAN single point, 2 runs (16 atoms, spin-polarised): 21 s (144 k-points, light settings) and 54 s (360 k-points) on 16 vCPUs (AMD EPYC).", "r²SCAN relaxation, 4 runs (spin-polarised): from 38 s (8 atoms, 294 k-points, 7 steps) to 2.3 min (16 atoms, 360 k-points, 6 steps) on 16 vCPUs (AMD EPYC), summing to 5.2 min.", "r²SCAN single point with band energies, 2 runs (16 atoms, 360 k-points, bands at 174 k-points, spin-polarised): 74 to 78 s each on 16 vCPUs (AMD EPYC).", "r²SCAN single point with density of states (16 atoms, 72 k-points, 576-point k-mesh for the density of states, spin-polarised): 25 s on 16 vCPUs (AMD EPYC).", "r²SCAN+SOC single point with density of states (16 atoms, 72 k-points, 576-point k-mesh for the density of states): 6.2 min on 16 vCPUs (AMD EPYC).", "Together these used 4.6 vCPU-hours."]}}